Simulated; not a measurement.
{"formula": "MoSb2Se", "space_group": "P2_1/c", "property": "optical response and colour of a metal", "method": {"name": "r²SCAN", "program": "dft", "known_error": "In our tests on 21 metals, its reflectance near 633 nm missed the measured one by 4 percentage points in the median, but by 19 to 28 in copper, TiN and AuAl₂, and in an earlier test by 38 in VN."}, "notes": ["The spectrum is that of independent particles, without local fields or spin–orbit coupling. The free electrons' damping isn't calculated, but taken as 0.1 eV. The transitions between bands are smeared by 0.1 eV, and their lifetimes, which would smooth peaks and dips, are left out.", "A reflectance is a flat surface's at normal incidence, and the colour is that of its mirror reflection in daylight. They and ε are means over polarisations. The film is free-standing and has that mean ε, and the sunlight is AM1.5G. The sphere is far smaller than the wavelength, and a value for a range is a mean over photon energy.", "The lowest plasmon is taken as the first energy at which ε₁ rises through zero with an ε₂ under 2, or under 5 if that zero is sharp. The strongest peak of energy loss can lie far higher. Over 8 eV ε₁ often grazes zero, so the plasmon can be many eV wide, and another zero could have counted. Its energy hasn't been tested against measurement."], "structure": {"cell": {"a": 6.62, "b": 6.601, "c": 18.634, "beta": 93.78}, "sites": [["Mo", "4e", 0.1717, 0.1241, 0.0052], ["Mo", "4e", 0.172, 0.6256, 0.0054], ["Sb", "4e", 0.3031, 0.0951, 0.2757], ["Sb", "4e", 0.3021, 0.6545, 0.2753], ["Sb", "4e", 0.4263, 0.1248, 0.4266], ["Sb", "4e", 0.4259, 0.6246, 0.4261], ["Se", "4e", 0.0882, 0.1252, 0.5991], ["Se", "4e", 0.0873, 0.625, 0.5993]], "relaxed_in": "r²SCAN", "starting_structure": "a measured one from the Crystallography Open Database"}, "values": {"unscreened_plasma_energy_of_free_electrons_eV": 1.38, "least_unscreened_plasma_energy_over_polarisations_eV": 0.65, "polarisation_of_plasmon_and_onset": "in the direction in which the crystal conducts best", "lowest_plasmon_eV": 18.36, "interband_onset_eV": null, "reflectance_percent": {"450 nm": 47, "550 nm": 49, "633 nm": 47, "650 nm": 46}, "permittivity_at_633_nm": {"ε1": 19, "ε2": 17}, "interband_ε2": {"0.5 eV": 19, "0.75 eV": 7.3, "1 eV": 4.3, "1.25 eV": 7.9, "1.5 eV": 11, "2 eV": 17, "3 eV": 20, "5 eV": 11}, "colour_CIELAB": {"L*": 75, "a*": -2, "b*": 1, "C*": 2}, "sunlight_absorbed_by_an_opaque_piece_percent": 55, "daylight_through_a_10_nm_film_percent": 22, "width_of_hyperbolic_range_eV": 0.0, "absorption_of_a_small_sphere_in_water_um2_per_um3": {"400 to 700 nm": 7.9, "700 to 1350 nm": 2.1}, "mean_interband_ε2_from_800_to_2500_nm": 8.5}, "ground_state": {"method": "r²SCAN", "program": "dft", "energy_above_hull_meV_per_atom": 0, "magnetic_order": "none"}, "notes_on_the_results": {"notes": ["The free electrons' plasma energy is 1.38 eV (2.0 along b, 1.2 at 9° from a and 0.6 nearly perpendicular to the ab plane). The plasmon is given for light polarised in the direction in which the crystal conducts best. That polarisation's ε₁ first rises through zero at 0.25 eV, but with an ε₂ of 48 that is too damped to count as a plasmon. The lowest zero that is sharp, or has little loss, is the plasmon at 18.36 eV.", "Up to 8 eV, the mean ε₂ of the transitions between bands has a local peak of 20 at 3.1 eV. For light polarised in the direction in which the crystal conducts best, the ε₂ of the transitions between bands is already over 1 at 0.3 eV, the lowest energy that is looked at, so no onset is given. A clear window, in which it stays under 1 just above the plasmon, is looked for only where the plasmon lies under 5 eV.", "At 633 nm, by axis, ε is 16 + 8.7i nearly perpendicular to the bc plane, 19 + 19i at 5° from c and 20 + 22i along b. Depending on the polarisation, the reflectance runs from 40 to 51%, a contrast of 11 points.", "The absorption of a small sphere of it in water has no strong, clear peak between 0.5 and 5 eV, but rises to 52 μm² per μm³ by 5 eV. The sphere's plasmon needs ε₁ near −3.5 and a small ε₂.", "From 3.10 eV to 5.02 eV, ε₁ is negative for one polarisation and positive for another, and that is the widest of several such stretches. But to count as hyperbolic it has to be larger in size than ε₂ in both, and no such range is 0.05 eV wide. Within that stretch it comes nearest at 4.28 eV, where ε is −4.3 + 13i along b and 4.6 + 14i nearly perpendicular to the ab plane."]}, "run_times": {"this_property": ["r²SCAN single point with independent-particle optics (32 atoms, 80 k-points, 40-point k-mesh for the optics, 505 bands, k·p interpolation between the k-points): 3.3 min on 16 vCPUs (AMD EPYC)."]}}